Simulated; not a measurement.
{"formula": "AgTaTeO6", "space_group": "P-31c", "property": "infrared spectrum", "method": {"name": "r²SCAN, from the harmonic vibrations at Γ and the Born charges", "program": "dft", "known_error": "In our tests of r²SCAN on 200 measured infrared and Raman lines of 41 crystals, half of the frequencies were within 1.6% and nine in ten within 7%, soft ones worst, but no intensity was compared with a measurement."}, "notes": ["By symmetry, the optical modes are 3A1g + 8Eg, seen in Raman spectra alone; 5A2u + 9Eu, seen in infrared spectra alone; and 4A1u + 5A2g, seen in neither.", "Only a few kinds of bond are examined in naming a mode's motion, so it may also stretch others.", "The lines are at their harmonic, transverse frequencies. Stability away from Γ wasn't calculated. Intensities are areas, averaged over directions and for a mole of the formula as it's written. A relative one has the largest as 100, and is null where symmetry forbids the line. Brackets give the direction of the field that is absorbed. Only the main shares of the kinetic energy are given.", "The values leave out spin–orbit coupling.", "The remaining notes are on the crystal's structure and ground state.", "r²SCAN puts Cu's and Ag's filled d levels too high, so such a compound's gap is typically 0.8 to 1.5 eV too narrow, and can close."], "structure": {"cell": {"a": 5.292, "c": 10.195}, "sites": [["Ag", "2b", 0, 0, 0], ["Ta", "2c", "1/3", "2/3", 0.25], ["Te", "2d", "2/3", "1/3", 0.25], ["O", "12i", 0.0089, 0.3876, 0.6446]], "relaxed_in": "r²SCAN", "starting_structure": "a calculated one from the Alexandria database"}, "values": {"infrared_active_lines": 14, "strongest_line_cm-1": 457, "its_intensity_km_per_mol": 2967, "total_intensity_km_per_mol": 7024, "highest_polar_longitudinal_frequency_cm-1": 696, "lines": [{"frequency_cm-1": 28, "symmetry": "Eg", "relative_intensity": null, "raman_active": true, "kinetic_energy": "Ta 44%, Te 31%, O 24%"}, {"frequency_cm-1": 58, "symmetry": "A2u (∥ c)", "relative_intensity": 2, "raman_active": false, "kinetic_energy": "Te 47%, Ta 28%"}, {"frequency_cm-1": 58, "symmetry": "A2g", "relative_intensity": null, "raman_active": false, "kinetic_energy": "Ta 93%"}, {"frequency_cm-1": 67, "symmetry": "Eu (⊥ c)", "relative_intensity": 0, "raman_active": false, "kinetic_energy": "Ag 99%"}, {"frequency_cm-1": 78, "symmetry": "Eu (⊥ c)", "relative_intensity": 2, "raman_active": false, "kinetic_energy": "Ag 79%"}, {"frequency_cm-1": 79, "symmetry": "A2g", "relative_intensity": null, "raman_active": false, "kinetic_energy": "Te 76%, O 24%"}, {"frequency_cm-1": 86, "symmetry": "A2u (∥ c)", "relative_intensity": 0, "raman_active": false, "kinetic_energy": "Ag 66%, Ta 30%"}, {"frequency_cm-1": 94, "symmetry": "A1u", "relative_intensity": null, "raman_active": false, "kinetic_energy": "Ag 100%"}, {"frequency_cm-1": 184, "symmetry": "Eu (⊥ c)", "relative_intensity": 0, "raman_active": false, "kinetic_energy": "O 96%"}, {"frequency_cm-1": 200, "symmetry": "Eg", "relative_intensity": null, "raman_active": true, "kinetic_energy": "O 93%"}, {"frequency_cm-1": 240, "symmetry": "A2u (∥ c)", "relative_intensity": 0, "raman_active": false, "kinetic_energy": "O 90%"}, {"frequency_cm-1": 253, "symmetry": "A2g", "relative_intensity": null, "raman_active": false, "kinetic_energy": "O 94%"}, {"frequency_cm-1": 256, "symmetry": "Eu (⊥ c)", "relative_intensity": 27, "raman_active": false, "kinetic_energy": "Ta 48%, O 32%, Te 20%"}, {"frequency_cm-1": 258, "symmetry": "Eg", "relative_intensity": null, "raman_active": true, "kinetic_energy": "Ta 48%, O 34%, Te 18%"}, {"frequency_cm-1": 278, "symmetry": "A1u", "relative_intensity": null, "raman_active": false, "kinetic_energy": "O 100%"}, {"frequency_cm-1": 291, "symmetry": "A1g", "relative_intensity": null, "raman_active": true, "kinetic_energy": "O 100%"}, {"frequency_cm-1": 326, "symmetry": "Eu (⊥ c)", "relative_intensity": 37, "raman_active": false, "kinetic_energy": "O 65%, Te 33%"}, {"frequency_cm-1": 333, "symmetry": "Eg", "relative_intensity": null, "raman_active": true, "kinetic_energy": "O 66%, Te 33%"}, {"frequency_cm-1": 457, "symmetry": "Eu (⊥ c)", "relative_intensity": 100, "raman_active": false, "kinetic_energy": "O 93%", "motion": "stretches Ta–O"}, {"frequency_cm-1": 461, "symmetry": "Eg", "relative_intensity": null, "raman_active": true, "kinetic_energy": "O 94%", "motion": "stretches Ta–O"}, {"frequency_cm-1": 518, "symmetry": "Eg", "relative_intensity": null, "raman_active": true, "kinetic_energy": "O 99%", "motion": "stretches Ta–O"}, {"frequency_cm-1": 531, "symmetry": "Eu (⊥ c)", "relative_intensity": 20, "raman_active": false, "kinetic_energy": "O 99%", "motion": "stretches Ta–O"}, {"frequency_cm-1": 552, "symmetry": "Eu (⊥ c)", "relative_intensity": 17, "raman_active": false, "kinetic_energy": "O 97%", "motion": "stretches Te–O"}, {"frequency_cm-1": 553, "symmetry": "Eg", "relative_intensity": null, "raman_active": true, "kinetic_energy": "O 96%", "motion": "stretches Te–O"}, {"frequency_cm-1": 553, "symmetry": "A2u (∥ c)", "relative_intensity": 15, "raman_active": false, "kinetic_energy": "O 91%", "motion": "stretches Ta–O"}, {"frequency_cm-1": 558, "symmetry": "A2g", "relative_intensity": null, "raman_active": false, "kinetic_energy": "O 98%", "motion": "stretches Te–O and Ta–O"}, {"frequency_cm-1": 578, "symmetry": "A2u (∥ c)", "relative_intensity": 13, "raman_active": false, "kinetic_energy": "O 82%, Te 16%", "motion": "stretches Te–O"}, {"frequency_cm-1": 642, "symmetry": "A1u", "relative_intensity": null, "raman_active": false, "kinetic_energy": "O 100%", "motion": "stretches Te–O"}, {"frequency_cm-1": 645, "symmetry": "A1g", "relative_intensity": null, "raman_active": true, "kinetic_energy": "O 100%", "motion": "stretches Te–O"}, {"frequency_cm-1": 651, "symmetry": "A2g", "relative_intensity": null, "raman_active": false, "kinetic_energy": "O 78%, Te 16%"}, {"frequency_cm-1": 653, "symmetry": "Eg", "relative_intensity": null, "raman_active": true, "kinetic_energy": "O 93%", "motion": "stretches Te–O"}, {"frequency_cm-1": 658, "symmetry": "Eu (⊥ c)", "relative_intensity": 4, "raman_active": false, "kinetic_energy": "O 93%", "motion": "stretches Te–O"}, {"frequency_cm-1": 729, "symmetry": "A1g", "relative_intensity": null, "raman_active": true, "kinetic_energy": "O 100%", "motion": "stretches Ta–O"}, {"frequency_cm-1": 732, "symmetry": "A1u", "relative_intensity": null, "raman_active": false, "kinetic_energy": "O 100%", "motion": "stretches Ta–O"}]}, "ground_state": {"method": "r²SCAN", "program": "dft", "energy_above_hull_meV_per_atom": 36, "magnetic_order": "none"}, "notes_on_the_results": {"notes": ["The Born charges, as means over directions and each element's atoms, are 1.46 for Ag, 5.83 for Ta, 4.95 for Te and −2.04 for O. A line's dipole needn't follow from the mean Born charges, since their principal values run from 3.65 to 6.92 for Ta, from 2.85 to 6.00 for Te and from −3.47 to −0.99 for O."]}, "run_times": {"this_property": ["r²SCAN DFPT Γ-point phonons, permittivity and Born charges with their ground state (18 atoms, 108 k-points, further k-points of its own for the field's response): 1.8 min on 16 vCPUs (Intel Xeon)."]}}